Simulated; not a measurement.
{"formula": "Cu2HgSiS4", "space_group": "Pmn2_1", "property": "point defect", "of": {"defect": "Dy on Hg's site"}, "method": {"name": "HSE06 supercell at one k-point, with the atoms held where r²SCAN left them after a search in PBEsol, and corrected for its size, with the 4f electrons of Dy held in the core, as many as Dy³⁺ has", "program": "VASP 6.6.1, with our DFT code for the band gap and the permittivities, and pydefect 0.10.1 for the correction", "known_error": "This sort of defect wasn't checked systematically, but donors' levels deeper than 0.1 eV were 0.3 eV from measured ones on average, and anion vacancies' 0.5 eV; any level at which the 4f shell of Dy gains or loses an electron is missing, and so is any charge that needs one."}, "notes": ["Charges from +1 to −1 were calculated, in a supercell of 64 atoms whose images lie 11.8 Å apart. There, at one mean-value k-point, away from Γ, VASP relaxed nine defect structures with PBEsol, and then, with r²SCAN, the best at each charge that the defect held. A relaxation stops, often at its first step in the second functional, once it is predicted to gain under 4 meV more in the first or 8 meV in the second, and that gain is counted. One that runs out of steps may have up to 50 meV left. The size correction (after Kumagai and Oba) uses a static permittivity of 10.2 to 15.0 by axis.", "VASP then ran HSE06 on four of the defect's structures and on the perfect cell, with the atoms held. Those are the states that were stable in r²SCAN or might become so, and the hybrid hasn't tested any other charge. The valence-band top is the perfect cell's highest level, moved by r²SCAN's step from its k-point to the true top, and the gap of 1.6 eV is HSE06's by our DFT code. These values leave out spin–orbit coupling, which hardly changes the ground state's gap.", "The 4f electrons of Dy are held in the core, so any band edge, level or trapping that they would bring is left out.", "Only the nearest neighbours are listed, so longer bonds may be left out.", "The remaining notes are on the crystal's structure and ground state.", "r²SCAN puts Cu's and Ag's filled d levels too high, so such a compound's gap is typically 0.6 to 1.1 eV too narrow, and can close."], "structure": {"cell": {"a": 7.609, "b": 6.447, "c": 6.266}, "sites": [["Cu", "4b", 0.2489, 0.1734, 0], ["Hg", "2a", 0, 0.3478, 0.4948], ["Si", "2a", 0, 0.6813, 0.0055], ["S", "2a", 0, 0.3576, 0.0893], ["S", "2a", 0, 0.7116, 0.6647], ["S", "4b", 0.2228, 0.8407, 0.1362]], "relaxed_in": "r²SCAN", "starting_structure": "a calculated one from the Materials Project"}, "values": {"host_band_gap_eV": 1.64, "stable_charges": [1, 0], "further_charges_may_be_stable": true, "transition_levels": [{"charges": "+1/0", "above_valence_band_eV": 1.59, "below_conduction_band_eV": 0.05}]}, "ground_state": {"method": "r²SCAN", "program": "our DFT code", "energy_above_hull_meV_per_atom": 0, "magnetic_order": "none"}, "notes_on_the_results": {"notes": ["As the Fermi level rises through the gap, the defect's charge goes from +1 to 0. (+1/0) lies 1.59 eV above the valence-band top and 0.05 eV below the conduction-band bottom. No negative state was found to be stable in the gap (but no starting structure put a second electron into the first one's distortion).", "Counting from the valence-band top, the study from r²SCAN's energies, in the same gap, has (+1/0) at 1.40 eV. That study's energy at a charge of 0 isn't plain r²SCAN's, whose self-interaction tends to spread a carrier. The trapped electron's energy is taken from its orbital, as calculated in the same structure without that carrier. Not all of that study's levels are settled.", "At a charge of +1, it has 4 S at 2.59 to 2.65 Å, where Hg had 4 S at 2.54 to 2.59 Å. At a charge of 0, with one unpaired electron and 47% of the atoms' spin on one Hg, it has 5 S at 2.64 to 2.79 Å, where Hg had 4 S at 2.54 to 2.59 Å, and lies 0.5 Å off the site."]}, "run_times": {"this_property": ["Our DFT code, r²SCAN single point (16 atoms, 36 k-points): 13 s on 4 vCPUs (AMD EPYC).", "Our DFT code, HSE06 single point with band energies (16 atoms, 54 k-points, bands at 2 k-points): 2.4 min on 16 vCPUs (AMD EPYC).", "Our DFT code, r²SCAN single point with band energies (16 atoms, 64 k-points, bands at 4 k-points): 13 s on 4 vCPUs (AMD EPYC).", "Our DFT code, r²SCAN DFPT Γ-point phonons, permittivity and Born charges with their ground state (16 atoms, 120 k-points, 504-point k-mesh for the density and further k-points of its own for the field's response): 3.1 min on 16 vCPUs (AMD EPYC).", "pydefect, finite-size charge corrections, 14 runs: 2 to 3 s each on 4 vCPUs, summing to 30 s.", "Its runs, timed or not, include those on the perfect crystal, and the semilocal search for the defect's structures."]}}